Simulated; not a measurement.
{"subject": "Diffusion of Nb in place of Si, with one Si vacancy, along the (211) twin boundary of WSi2 (C11b)", "series": ["Vacancies, alone or with a guest, diffusing along the (211) twin boundary of WSi2 (C11b), in which the moving element changes", "Diffusion of Nb in place of Si, with one Si vacancy, along grain boundaries of WSi2 (C11b), in which the boundary changes"], "method": "Plane-wave PAW r²SCAN, at a cutoff of 330 eV, with no spin–orbit coupling, zero-point energy, tunnelling or entropy. The periodic cell has 162 sites and one defect, 8.4 Å from its images. Its size is fixed, as are the atoms at its second boundary, 12.9 Å away. The perfect crystal's cell has 81 sites, and meshes that are about as dense. The perfect crystal's lowest form was also relaxed in r²SCAN in a cell of 432 sites. That changes its lowest energy by -0.36 eV in r²SCAN, -0.31 eV in PBEsol and -0.31 eV in RPBE, and the segregation energies count from there. The perfect crystal's barriers are still the smaller cell's. A learned potential proposed the defect's forms and the hops between them, some of several atoms at once, within about 4.5 Å of the boundary. An optimiser of ours then relaxed on r²SCAN's forces the forms that might be lowest, and the forms and saddles of the lowest routes, aiming at 0.03 eV/Å, on 4 k-points and with a Gaussian smearing of 0.25 eV. Those runs had no spin. It passed by those of the host's hops that the potential, corrected by the case's DFT results, put about 0.3 eV or more under their route's top. Hops in which atoms pass from site to site in a ring round the cell, or that take an antisite about half its width from the rest of the defect, were left out. Each relaxed hop was traced from end to end, in steps that move no atom by more than about 1 Å, so a short one may have no points but its ends and its top. No frequencies were calculated. Each energy is a single point on 27 k-points, with a search for lower electronic states, extrapolated from a smearing of 0.15 eV. There the program solves a few k-points and interpolates to the rest, and the search's trials take a coarser mesh. The other methods are such single points on r²SCAN's deciding structures, on 27 k-points, scaled to their own volume of WSi2: PBEsol (330 eV, lengths × 0.9988) and RPBE (330 eV, lengths × 1.011). Lengths, charges and moments are r²SCAN's. A route is a chain of hops that carries Nb on without end, at least partly along the named direction, and its migration barrier is its highest point over that defect's lowest form. A guest and its vacancy or extra atom travel together, within about half the cell's width, so routes on which they part are left out. Of the host's atoms only Si was sent from site to site, so forms and routes with antisites weren't sought, though any that turned up count. They could raise or lower the barrier. Each migration barrier counts from the lowest state in its own cell, so where the boundary binds the mover it can have a higher one than the crystal and still carry more.", "known_errors": "In random cases without a gap, a second search, twice as hard and on another potential, changed the easiest direction's value by 0.03 eV on average (2% of the mean value), and by over 0.1 eV in 4 of 32, and the other direction's by 0.02 eV on average (1% of the mean value), and by over 0.1 eV in 3 of 32. In tests, mostly of metals' grain boundaries, a new search in a cell of about twice the area changed the easiest direction's value by 0.15 eV on average (8% of the mean value), and by over 0.1 eV in 7 of 12, and the other direction's by 0.13 eV on average (6% of the mean value), and by over 0.1 eV in 3 of 11. One ordered boundary or interface at 0 K isn't a real one, which is more disordered and has many routes. In MoSi2 and WSi2 a defect's energy can converge slowly with the cell's size. So a weak binding's sign may differ at a lower coverage. ", "lab_check": "Too few measurements could be compared to pass or fail our migration barriers in conducting compounds. The mean error of r²SCAN was 1.56 eV for 3 loosely measured activation energies of guests in films of TiN (205% of their size, with all of ours too high). Such measurements disagree widely, and a film may have open gaps between its grains.", "clean_boundary": {"method": "r²SCAN", "crystal": "C11b", "disorientation_deg": 42.16, "energy_J_m2": 1.596, "excess_volume_A": 0.22, "work_of_separation_J_m2": 3.33, "roomiest_hole_radius_A": 2.23, "roomiest_hole_radius_in_the_bulk_A": 1.74, "repeat_in_coincidence_cells": 1, "found_by": "A search of 1,173 trials on interatomic potentials, ranked by the learned PET-MAD, varied the grains' slide, the boundary's number of atoms and its repeat, at the crystal's composition. r²SCAN relaxed the lowest candidates, and this is the lowest of those that ended soundly, or the simplest that ties with it."}, "in_the_perfect_crystal": [{"defect": "Nb in place of Si, with one Si vacancy", "searched": {"PET-MAD": {"starts": 42, "forms": 10, "paths": 18}, "r²SCAN": {"forms": 2, "paths": 2}}, "forms": [{"form": "A", "Nb": {"neighbours_A": {"W": [2.51, 2.56, 2.86, 2.87], "Si": [2.62, 2.62, 2.72, 2.73, 2.9, 3.06]}, "next_atom_beyond_those_A": 3.33, "Voronoi_volume_A3": 16.6, "from_the_nearest_Si_site_A": 0.74, "Bader_charge_e": 1.04}, "emptiest_Si_site_before_it_was_emptied": {"neighbours_A": {"Si": [2.58, 2.63, 2.63, 2.63, 2.63, 3.21, 3.21, 3.21, 3.21], "W": [2.61, 2.61, 2.61, 2.61, 2.61]}, "next_atom_beyond_those_A": 4.12, "Voronoi_volume_A3": 13.4}, "nearest_atom_to_that_site_now_A": 1.89, "Nb_to_that_A": 1.89, "over_the_lowest_form_eV": {"r²SCAN": 0.0}}, {"form": "B", "Nb": {"neighbours_A": {"W": [2.64, 2.65, 2.65, 2.7, 2.7], "Si": [2.64, 2.64, 2.65, 2.7, 2.7, 3.19, 3.19, 3.31]}, "next_atom_beyond_those_A": 4.04, "Voronoi_volume_A3": 14.3, "from_the_nearest_Si_site_A": 0.06, "Bader_charge_e": 0.95}, "emptiest_Si_site_before_it_was_emptied": {"neighbours_A": {"Si": [2.58, 2.63, 2.63, 2.63, 2.63, 3.21, 3.21, 3.21, 3.21], "W": [2.61, 2.61, 2.61, 2.61, 2.61]}, "next_atom_beyond_those_A": 4.12, "Voronoi_volume_A3": 13.4}, "nearest_atom_to_that_site_now_A": 2.47, "Nb_to_that_A": 3.15, "over_the_lowest_form_eV": {"r²SCAN": 1.33}}], "main_hops": [{"hop": 1, "between_forms": ["A", "A"], "atoms_that_move_A": [["Nb", 1.16]], "Nb_at_the_top": {"neighbours_A": {"W": [2.49, 2.49], "Si": [2.64, 2.64, 2.64, 2.64]}, "next_atom_beyond_those_A": 3.19, "Voronoi_volume_A3": 17.0, "Bader_charge_e": 1.05}, "top_over_its_two_ends_eV": {"r²SCAN": [0.33, 0.33]}, "top_over_the_lowest_form_eV": {"r²SCAN": 0.33}}, {"hop": 2, "between_forms": ["A", "B"], "atoms_that_move_A": [["Si", 2.41]], "Si_at_the_top": {"neighbours_A": {"W": [2.39, 2.5, 2.67], "Si": [2.39, 2.5], "Nb": [2.67]}, "next_atom_beyond_those_A": 2.97, "Voronoi_volume_A3": 16.1, "Bader_charge_e": -0.05}, "top_over_its_two_ends_eV": {"r²SCAN": [1.59, 0.27]}, "top_over_the_lowest_form_eV": {"r²SCAN": 1.59}}], "lowest_route_in_any_direction": {"hops_in_a_repeat": 10, "repeat_A": 4.54, "highest_hop": 2, "migration_barrier_eV": {"r²SCAN": 1.59, "PBEsol": 1.55, "RPBE": 1.47}}}], "at_the_boundary": [{"defect": "Nb in place of Si, with one Si vacancy", "searched": {"PET-MAD": {"starts": 169, "forms": 148, "paths": 242}, "r²SCAN": {"forms": 33, "paths": 16, "further_tops_looked_at": 4}}, "forms": [{"form": "A", "Nb": {"height_A": 0.01, "neighbours_A": {"Si": [2.61, 2.62, 2.79, 2.79, 2.81], "W": [2.86, 2.87, 2.87, 2.93, 2.94]}, "next_atom_beyond_those_A": 3.5, "Voronoi_volume_A3": 17.7, "from_the_nearest_Si_site_A": 1.29, "Bader_charge_e": 1.06}, "emptiest_Si_site_before_it_was_emptied": {"height_A": 1.21, "neighbours_A": {"Si": [2.43, 2.51, 2.62, 2.67, 2.73], "W": [2.48, 2.6, 2.61, 2.67]}, "next_atom_beyond_those_A": 3.06, "Voronoi_volume_A3": 13.9}, "nearest_atom_to_that_site_now_A": 1.3, "Nb_to_that_A": 1.3, "over_the_lowest_form_eV": {"r²SCAN": 0.0}}, {"form": "B", "Nb": {"height_A": 0.09, "neighbours_A": {"Si": [2.62, 2.63, 2.74, 2.75, 3.07, 3.21], "W": [2.68, 2.69, 2.73, 2.81, 3.09, 3.26]}, "next_atom_beyond_those_A": 3.59, "Voronoi_volume_A3": 16.4, "from_the_nearest_Si_site_A": 0.12, "Bader_charge_e": 0.98}, "emptiest_Si_site_before_it_was_emptied": {"height_A": 1.21, "neighbours_A": {"Si": [2.43, 2.51, 2.62, 2.67, 2.73], "W": [2.48, 2.6, 2.61, 2.67]}, "next_atom_beyond_those_A": 3.06, "Voronoi_volume_A3": 13.9}, "nearest_atom_to_that_site_now_A": 2.26, "Nb_to_that_A": 2.63, "over_the_lowest_form_eV": {"r²SCAN": 0.64}}, {"form": "C", "Nb": {"height_A": 1.77, "neighbours_A": {"Si": [2.58, 2.66, 2.68, 2.71, 2.8, 3.16], "W": [2.59, 2.62, 2.86, 2.91]}, "next_atom_beyond_those_A": 3.38, "Voronoi_volume_A3": 16.4, "from_the_nearest_Si_site_A": 0.79, "Bader_charge_e": 0.98}, "emptiest_Si_site_before_it_was_emptied": {"height_A": 0.0, "neighbours_A": {"Si": [2.4, 2.4, 2.57, 2.78, 2.78], "W": [2.47, 2.48, 2.48, 2.5]}, "next_atom_beyond_those_A": 3.38, "Voronoi_volume_A3": 13.2}, "nearest_atom_to_that_site_now_A": 2.13, "Nb_to_that_A": 2.2, "over_the_lowest_form_eV": {"r²SCAN": 1.83}}, {"form": "D", "Nb": {"height_A": 0.97, "neighbours_A": {"Si": [2.4, 2.68, 2.73, 2.76], "W": [2.65, 2.68, 2.74, 2.75]}, "next_atom_beyond_those_A": 3.15, "Voronoi_volume_A3": 16.8, "from_the_nearest_Si_site_A": 0.27, "Bader_charge_e": 0.88}, "emptiest_Si_site_before_it_was_emptied": {"height_A": 0.0, "neighbours_A": {"Si": [2.57, 2.67, 2.67, 2.73, 2.73], "W": [2.63, 2.63, 2.7, 2.75]}, "next_atom_beyond_those_A": 3.18, "Voronoi_volume_A3": 15.3}, "nearest_atom_to_that_site_now_A": 2.36, "Nb_to_that_A": 2.57, "over_the_lowest_form_eV": {"r²SCAN": 2.52}}, {"form": "E", "Nb": {"height_A": 2.2, "neighbours_A": {"Si": [2.55, 2.56, 2.67, 2.67, 2.69, 2.98, 3.14], "W": [2.61, 2.63, 2.64, 2.64, 2.9]}, "next_atom_beyond_those_A": 3.93, "Voronoi_volume_A3": 14.1, "from_the_nearest_Si_site_A": 0.24, "Bader_charge_e": 0.92}, "emptiest_Si_site_before_it_was_emptied": {"height_A": 1.21, "neighbours_A": {"Si": [2.43, 2.51, 2.62, 2.67, 2.73], "W": [2.48, 2.6, 2.61, 2.67]}, "next_atom_beyond_those_A": 3.06, "Voronoi_volume_A3": 13.9}, "nearest_atom_to_that_site_now_A": 2.34, "Nb_to_that_A": 5.21, "over_the_lowest_form_eV": {"r²SCAN": 2.79}}, {"form": "F", "Nb": {"height_A": 2.25, "neighbours_A": {"Si": [2.5, 2.54, 2.73, 2.79, 2.81], "W": [2.55, 2.65, 2.66, 2.92, 2.94]}, "next_atom_beyond_those_A": 3.4, "Voronoi_volume_A3": 16.2, "from_the_nearest_Si_site_A": 0.41, "Bader_charge_e": 0.91}, "emptiest_Si_site_before_it_was_emptied": {"height_A": 2.45, "neighbours_A": {"Si": [2.58, 2.59, 2.64, 2.66, 2.78, 3.09, 3.18, 3.2, 3.24], "W": [2.58, 2.61, 2.62, 2.63, 2.74]}, "next_atom_beyond_those_A": 4.09, "Voronoi_volume_A3": 13.9}, "nearest_atom_to_that_site_now_A": 2.29, "Nb_to_that_A": 2.29, "over_the_lowest_form_eV": {"r²SCAN": 3.01}}], "main_hops": [{"hop": 1, "between_forms": ["one that isn't listed", "one that isn't listed"], "atoms_that_move_A": [["Si", 2.23], ["Nb", 1.52]], "Nb_at_the_top": {"height_A": 1.68, "neighbours_A": {"Si": [2.6, 2.67, 2.72, 2.77, 2.82], "W": [2.61, 2.67, 2.7, 2.75, 2.95]}, "next_atom_beyond_those_A": 3.41, "Voronoi_volume_A3": 15.9, "Bader_charge_e": 0.98}, "top_over_the_lowest_form_eV": {"r²SCAN": 3.49}}, {"hop": 2, "between_forms": ["F", "C"], "atoms_that_move_A": [["Si", 2.43], ["Nb", 2.23]], "Nb_at_the_top": {"height_A": 2.34, "neighbours_A": {"Si": [2.45, 2.55, 2.6], "W": [2.47, 2.55]}, "next_atom_beyond_those_A": 3.06, "Voronoi_volume_A3": 17.6, "Bader_charge_e": 0.93}, "top_over_its_two_ends_eV": {"r²SCAN": [0.53, 1.71]}, "top_over_the_lowest_form_eV": {"r²SCAN": 3.54}}, {"hop": 3, "between_forms": ["F", "E"], "atoms_that_move_A": [["Si", 2.77]], "Si_at_the_top": {"height_A": 1.49, "neighbours_A": {"Si": [2.24, 2.4], "W": [2.46, 2.51, 2.53]}, "next_atom_beyond_those_A": 2.89, "Voronoi_volume_A3": 16.4, "Bader_charge_e": -0.29}, "top_over_its_two_ends_eV": {"r²SCAN": [0.54, 0.76]}, "top_over_the_lowest_form_eV": {"r²SCAN": 3.56}}, {"hop": 4, "between_forms": ["B", "D"], "atoms_that_move_A": [["Nb", 2.48]], "Nb_at_the_top": {"height_A": 0.75, "neighbours_A": {"Si": [2.43], "W": [2.53, 2.54, 2.56]}, "next_atom_beyond_those_A": 3.13, "Voronoi_volume_A3": 18.9, "Bader_charge_e": 0.78}, "top_over_its_two_ends_eV": {"r²SCAN": [3.19, 1.31]}, "top_over_the_lowest_form_eV": {"r²SCAN": 3.83}}], "lowest_route_along_[1-20]": {"hops_in_a_repeat": 17, "repeat_A": {"[1-20]": 7.18, "[21-5]": 0.0}, "highest_hop": 3, "migration_barrier_eV": {"r²SCAN": 3.56, "PBEsol": 3.51, "RPBE": 3.22}}, "lowest_route_along_[21-5]": {"hops_in_a_repeat": 8, "repeat_A": {"[1-20]": 2.15, "[21-5]": 3.97}, "highest_hop": 4, "migration_barrier_eV": {"r²SCAN": 3.83, "PBEsol": 3.72, "RPBE": 3.49}}}], "result": {"in the perfect crystal": {"migration_barrier_eV": {"r²SCAN": 1.59, "PBEsol": 1.55, "RPBE": 1.47}}, "along [1-20]": {"migration_barrier_eV": {"r²SCAN": 3.56, "PBEsol": 3.51, "RPBE": 3.22}}, "along [21-5]": {"migration_barrier_eV": {"r²SCAN": 3.83, "PBEsol": 3.72, "RPBE": 3.49}}, "segregation_energy_eV_negative_if_bound": {"r²SCAN": -2.51, "PBEsol": -2.41, "RPBE": -2.15}, "easiest_direction_less_the_perfect_crystal_eV": {"r²SCAN": 1.96, "PBEsol": 1.96, "RPBE": 1.75}, "agreement": "The methods agree on the sign. In r²SCAN, PBEsol and RPBE the migration barrier is higher along the boundary. They span 0.21 eV, or 11% of the largest.", "log10_rates": {"about": "The common logarithm of (kT/h) exp(−E/kT), per second, with that migration barrier as E. The prefactor is assumed, and entropies and correlation are left out, so it may be off by a few powers of ten. It's for a defect that is already there.", "at_100_C": {"easiest direction": {"r²SCAN": -35.2, "PBEsol": -34.5, "RPBE": -30.6, "spread": 4.6}, "perfect crystal": {"r²SCAN": -8.6, "PBEsol": -8.0, "RPBE": -7.0, "spread": 1.6}}, "at_400_C": {"easiest direction": {"r²SCAN": -13.5, "PBEsol": -13.1, "RPBE": -11.0, "spread": 2.5}, "perfect crystal": {"r²SCAN": 1.2, "PBEsol": 1.5, "RPBE": 2.1, "spread": 0.9}}}}, "structures": {"of": "Nb in place of Si, with one Si vacancy, at the boundary, relaxed in r²SCAN", "cell_A": [[9.3358, 3.9674, 0.0], [-2.8725, 7.9348, 0.0], [0.0, 0.0, 25.8618]], "boundary_at_z_A": 12.93, "symbols": "W W W W W W W W W Si Si Si Si Si Si Si Si Si Si Si Si Si Si Si Si Si Si W W W W W W W W W W W W W W W W W W W W W W W W W W W W W W W W W W W W W W W W W W W W W Si Si Si Si Si Si Si Si Si Si Si Si Si Si Si Si Si Si Si Si Si Si Si Si Si Si Si Si Si Si Si Si Si Si Si Si Si Si Si Si Si Si Si Si Si Si Si Si Si Si Si Si Si Si Si Si Si Si Si Si Si Si Si Si Si Si Si Si Si Si Si Si Si Si Si Si Si Si Si Si Si Si Si Si Si Si Si Si Nb", "lowest_form_A": [[5.83, -1.08, 0.0], [2.89, -0.89, 1.57], [2.89, -0.89, 24.29], [7.98, 2.88, 0.0], [5.04, 3.08, 1.57], [5.04, 3.08, 24.29], [10.14, 6.85, 0.0], [7.2, 7.05, 1.57], [7.2, 7.05, 24.29], [1.05, 0.14, 0.0], [3.85, -2.56, 0.0], [2.86, 1.69, 1.21], [5.04, 0.48, 1.99], [5.04, 0.48, 23.87], [2.86, 1.69, 24.65], [3.21, 4.11, 0.0], [6.0, 1.41, 0.0], [5.01, 5.66, 1.21], [7.2, 4.45, 1.99], [7.2, 4.45, 23.87], [5.01, 5.66, 24.65], [5.36, 8.08, 0.0], [8.16, 5.38, 0.0], [7.16, 9.62, 1.21], [9.35, 8.41, 1.99], [9.35, 8.41, 23.87], [7.16, 9.62, 24.65], [2.15, 3.31, 2.96], [4.31, -0.4, 4.35], [1.44, -0.13, 5.77], [5.75, 0.12, 7.18], [2.88, 0.4, 8.59], [5.04, -3.33, 9.99], [4.3, 0.93, 11.38], [1.37, 1.09, 12.93], [4.3, 0.93, 14.49], [5.04, -3.33, 15.88], [2.88, 0.39, 17.27], [5.74, 0.12, 18.68], [1.44, -0.13, 20.09], [4.31, -0.4, 21.51], [2.14, 3.31, 22.9], [4.3, 7.28, 2.96], [6.47, 3.57, 4.35], [3.6, 3.84, 5.78], [7.9, 4.1, 7.16], [5.04, 4.36, 8.6], [7.2, 0.65, 9.98], [6.48, 4.84, 11.36], [3.58, 5.06, 12.93], [6.48, 4.85, 14.5], [7.2, 0.64, 15.87], [5.04, 4.36, 17.26], [7.9, 4.09, 18.7], [3.6, 3.84, 20.08], [6.46, 3.57, 21.52], [4.3, 7.28, 22.9], [6.45, 11.25, 2.96], [8.62, 7.54, 4.34], [5.75, 7.8, 5.77], [10.05, 8.06, 7.17], [7.19, 8.32, 8.58], [9.37, 4.6, 9.98], [8.56, 8.79, 11.38], [5.65, 9.01, 12.93], [8.56, 8.78, 14.48], [9.37, 4.6, 15.89], [7.18, 8.32, 17.28], [10.05, 8.06, 18.69], [5.75, 7.8, 20.09], [8.62, 7.54, 21.52], [6.45, 11.25, 22.9], [5.06, -2.06, 2.46], [2.14, 0.74, 3.43], [4.32, 2.17, 3.87], [4.31, -2.95, 4.86], [1.45, 2.44, 5.28], [3.59, 1.27, 6.25], [3.6, -1.27, 6.73], [5.74, -2.44, 7.7], [2.88, 2.97, 8.14], [2.9, -2.18, 9.12], [5.01, -0.78, 9.66], [2.14, 2.06, 10.5], [2.24, -0.52, 10.93], [6.22, -0.16, 13.01], [3.34, 2.6, 12.93], [5.0, -0.78, 16.22], [2.24, -0.53, 14.93], [2.13, 2.07, 15.37], [2.89, -2.19, 16.74], [2.87, 2.97, 17.72], [5.74, -2.44, 18.16], [3.6, -1.27, 19.14], [3.59, 1.27, 19.61], [1.45, 2.44, 20.58], [4.3, -2.95, 21.01], [4.32, 2.17, 21.99], [2.13, 0.74, 22.43], [5.06, -2.06, 23.41], [7.22, 1.9, 2.46], [4.29, 4.71, 3.44], [6.47, 6.14, 3.87], [6.46, 1.01, 4.86], [3.6, 6.4, 5.28], [5.75, 5.24, 6.25], [5.75, 2.7, 6.72], [7.9, 1.52, 7.67], [5.03, 6.91, 8.12], [5.03, 1.78, 9.06], [7.22, 3.22, 9.51], [4.23, 6.03, 10.55], [4.31, 3.5, 10.95], [6.49, 2.27, 11.7], [8.29, 3.83, 12.92], [5.55, 6.51, 12.92], [6.48, 2.29, 14.16], [4.31, 3.5, 14.92], [4.23, 6.03, 15.31], [7.22, 3.22, 16.35], [5.03, 1.78, 16.8], [5.03, 6.91, 17.74], [7.9, 1.52, 18.19], [5.75, 2.7, 19.15], [5.75, 5.24, 19.61], [3.6, 6.4, 20.58], [6.46, 1.01, 21.0], [6.47, 6.14, 21.99], [4.29, 4.71, 22.43], [7.22, 1.9, 23.41], [9.37, 5.87, 2.45], [6.44, 8.68, 3.43], [8.63, 10.11, 3.87], [8.62, 4.98, 4.85], [5.76, 10.37, 5.28], [7.9, 9.2, 6.24], [7.91, 6.66, 6.71], [10.06, 5.49, 7.68], [7.21, 10.88, 8.1], [7.19, 5.75, 9.08], [9.37, 7.19, 9.53], [6.44, 9.99, 10.48], [6.46, 7.45, 10.93], [8.66, 6.24, 11.7], [10.51, 7.83, 12.92], [7.6, 10.51, 12.93], [8.67, 6.24, 14.16], [6.46, 7.44, 14.93], [6.44, 9.99, 15.38], [9.37, 7.19, 16.33], [7.19, 5.75, 16.78], [7.2, 10.88, 17.76], [10.06, 5.49, 18.19], [7.91, 6.66, 19.15], [7.9, 9.2, 19.62], [5.76, 10.37, 20.58], [8.62, 4.98, 21.01], [8.63, 10.11, 21.99], [6.44, 8.68, 22.43], [9.37, 5.87, 23.41], [3.95, -1.45, 12.92]], "top_of_the_easiest_route_A": [[5.83, -1.08, 0.0], [2.89, -0.89, 1.57], [2.89, -0.89, 24.29], [7.98, 2.88, 0.0], [5.04, 3.08, 1.57], [5.04, 3.08, 24.29], [10.14, 6.85, 0.0], [7.2, 7.05, 1.57], [7.2, 7.05, 24.29], [1.05, 0.14, 0.0], [3.85, -2.56, 0.0], [2.86, 1.69, 1.21], [5.04, 0.48, 1.99], [5.04, 0.48, 23.87], [2.86, 1.69, 24.65], [3.21, 4.11, 0.0], [6.0, 1.41, 0.0], [5.01, 5.66, 1.21], [7.2, 4.45, 1.99], [7.2, 4.45, 23.87], [5.01, 5.66, 24.65], [5.36, 8.08, 0.0], [8.16, 5.38, 0.0], [7.16, 9.62, 1.21], [9.35, 8.41, 1.99], [9.35, 8.41, 23.87], [7.16, 9.62, 24.65], [2.15, 3.32, 2.94], [4.32, -0.4, 4.33], [1.44, -0.13, 5.76], [5.75, 0.13, 7.15], [2.9, 0.41, 8.48], [5.09, -3.36, 9.96], [4.16, 0.81, 11.32], [1.34, 1.06, 12.99], [4.31, 0.88, 14.47], [5.03, -3.33, 15.89], [2.88, 0.39, 17.28], [5.74, 0.12, 18.71], [1.44, -0.14, 20.1], [4.31, -0.4, 21.53], [2.14, 3.31, 22.91], [4.3, 7.28, 2.95], [6.47, 3.57, 4.33], [3.6, 3.84, 5.75], [7.9, 4.1, 7.12], [5.03, 4.36, 8.57], [7.14, 0.62, 10.01], [6.47, 4.89, 11.38], [3.5, 5.05, 12.95], [6.45, 4.85, 14.53], [7.2, 0.65, 15.94], [5.02, 4.35, 17.28], [7.9, 4.09, 18.72], [3.59, 3.83, 20.1], [6.46, 3.56, 21.53], [4.3, 7.28, 22.91], [6.46, 11.25, 2.95], [8.62, 7.54, 4.33], [5.74, 7.81, 5.76], [10.07, 8.07, 7.13], [7.2, 8.31, 8.55], [9.24, 4.71, 9.89], [8.71, 8.69, 11.5], [5.68, 9.0, 13.06], [8.6, 8.81, 14.56], [9.34, 4.6, 15.9], [7.18, 8.31, 17.31], [10.05, 8.06, 18.72], [5.75, 7.8, 20.11], [8.62, 7.53, 21.53], [6.45, 11.25, 22.91], [5.07, -2.06, 2.44], [2.13, 0.74, 3.42], [4.32, 2.18, 3.86], [4.31, -2.95, 4.83], [1.45, 2.44, 5.25], [3.6, 1.27, 6.2], [3.6, -1.27, 6.67], [5.75, -2.44, 7.66], [2.89, 2.94, 8.08], [2.95, -2.29, 9.01], [5.06, -0.76, 9.52], [2.09, 2.02, 10.5], [4.3, -1.71, 11.67], [6.17, -0.05, 12.66], [3.36, 2.55, 12.87], [4.36, -1.69, 14.13], [2.16, -0.5, 14.94], [2.13, 2.04, 15.36], [5.06, -0.75, 16.34], [2.87, -2.19, 16.82], [2.88, 2.94, 17.77], [5.74, -2.45, 18.2], [3.6, -1.28, 19.17], [3.59, 1.26, 19.63], [1.44, 2.43, 20.6], [4.3, -2.96, 21.03], [4.32, 2.17, 22.0], [2.13, 0.74, 22.44], [5.06, -2.06, 23.42], [7.22, 1.91, 2.44], [4.29, 4.72, 3.42], [6.47, 6.15, 3.86], [6.46, 1.02, 4.84], [3.6, 6.41, 5.27], [5.74, 5.25, 6.23], [5.75, 2.69, 6.7], [7.93, 1.51, 7.69], [5.03, 6.94, 8.13], [5.01, 1.78, 9.11], [7.15, 3.22, 9.33], [4.29, 6.02, 10.51], [4.42, 3.43, 10.96], [7.6, 2.64, 11.44], [8.41, 3.82, 13.38], [5.49, 6.52, 12.94], [6.49, 2.2, 14.08], [4.3, 3.47, 14.9], [4.26, 6.02, 15.37], [7.18, 3.2, 16.37], [5.02, 1.78, 16.78], [5.03, 6.9, 17.78], [7.89, 1.52, 18.22], [5.74, 2.69, 19.17], [5.74, 5.23, 19.63], [3.6, 6.4, 20.6], [6.46, 1.01, 21.02], [6.47, 6.14, 22.0], [4.28, 4.71, 22.44], [7.22, 1.9, 23.42], [9.37, 5.87, 2.44], [6.44, 8.68, 3.43], [8.62, 10.11, 3.86], [8.62, 4.99, 4.83], [5.75, 10.38, 5.27], [7.9, 9.22, 6.24], [7.9, 6.68, 6.72], [10.05, 5.51, 7.61], [7.14, 10.88, 8.18], [7.12, 5.82, 9.09], [9.37, 7.18, 9.53], [6.47, 7.58, 10.95], [8.64, 6.2, 11.74], [10.5, 7.76, 13.05], [7.68, 10.44, 12.94], [8.64, 6.28, 14.17], [6.44, 7.43, 14.97], [6.43, 9.98, 15.42], [9.36, 7.17, 16.39], [7.17, 5.74, 16.82], [7.19, 10.88, 17.78], [10.05, 5.48, 18.22], [7.9, 6.66, 19.18], [7.9, 9.2, 19.64], [5.75, 10.37, 20.6], [8.61, 4.98, 21.03], [8.62, 10.1, 22.01], [6.44, 8.67, 22.44], [9.37, 5.87, 23.42], [1.88, -0.7, 10.68]]}, "run_times": ["search for forms and paths on the learned potential PET-MAD (161 atoms): 1,868 s on 16 vCPUs (AMD EPYC).", "force constants on the learned potential PET-MAD, from which DFT's optimiser starts, 15 runs (161 atoms): 43 to 387 s each on 8 vCPUs (AMD EPYC, Intel Xeon).", "r²SCAN relaxations of forms, paths and saddles in the DFT code, 17 runs (161 atoms): 8 to 142 s each on one H100.", "search for forms and paths on the learned potential PET-MAD, 19 runs (80 to 161 atoms): 2 to 707 s each on 8 vCPUs (AMD EPYC, Intel Xeon).", "r²SCAN single point, with a search for lower electronic states, in the DFT code, 12 runs (161 to 432 atoms): 27 to 54 s each on one H100.", "PBEsol stresses of the perfect crystal, for its lattice, in the DFT code (3 atoms): 22 s on 16 vCPUs (AMD EPYC).", "PBEsol single point, with a search for lower electronic states, in the DFT code, 6 runs (161 to 432 atoms): 17 to 29 s each on one H100.", "RPBE stresses of the perfect crystal, for its lattice, in the DFT code (3 atoms): 25 s on 16 vCPUs (AMD EPYC).", "RPBE single point, with a search for lower electronic states, in the DFT code, 7 runs (161 to 432 atoms): 17 to 31 s each on one H100.", "r²SCAN single point, with a search for lower electronic states, in the DFT code (162 atoms): 24 s on one H200.", "PBEsol single point, with a search for lower electronic states, in the DFT code (162 atoms): 15 s on one H200.", "r²SCAN relaxations of forms, paths and saddles in the DFT code, 3 runs (80 atoms): 178 to 301 s each on 8 vCPUs (AMD EPYC 9755).", "r²SCAN single point, with a search for lower electronic states, in the DFT code, 6 runs (80 to 81 atoms): 194 to 362 s each on 8 vCPUs (AMD EPYC, AMD EPYC 9755).", "PBEsol single point, with a search for lower electronic states, in the DFT code, 4 runs (80 to 81 atoms): 87 to 177 s each on 8 vCPUs (AMD EPYC, AMD EPYC 9755).", "RPBE single point, with a search for lower electronic states, in the DFT code, 4 runs (80 to 81 atoms): 119 to 211 s each on 8 vCPUs (AMD EPYC, AMD EPYC 9755).", "r²SCAN relaxation (80 atoms): 127 s on 8 vCPUs (AMD EPYC 9755).", "r²SCAN relaxation (431 atoms): 14 s on one H100."]}